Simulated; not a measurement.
{"formula": "BaPb2AtF5", "space_group": "P4/nmm", "property": "relaxed structure and formation energy", "method": {"name": "r²SCAN", "program": "dft", "known_error": "On oxides and halides in our tests, it missed measured formation enthalpies by 0.07 eV per atom and volumes by 1% on average."}, "notes": ["A learned potential took the relaxation's first steps, and DFT finished it. No distortion of lower symmetry was looked for, except any that an order of spins or orbitals brings, so the crystal may be unstable against one.", "The values with spin–orbit coupling rest on a further run, with no atom moved. All the others leave it out. In our tests on four compounds of Pb, formation energies lay 0.12 eV per atom below measured enthalpies on average without the coupling, and 0.03 below with it.", "The hull is built from a list of measured and predicted phases of these elements, in the same method. Most of those were relaxed by a learned potential and then loosely by DFT, which in a few left the potential's cell as it was.", "A label such as Pb1 counts that element's sites, in the structure's order.", "Our list of phases has no other structure of this formula, so none was compared.", "Nearly all the compounds of At from which the hull is built are copies of like elements' compounds, so a missing competing phase is likelier than usual.", "Spin–orbit coupling, left out unless a result names it, is strong in At. In our r²SCAN tests it raised four astatides' formation energies by 0.2 eV per At atom, lowered KAtF₄'s by as much, and narrowed the astatides' gaps by up to 0.9 eV.", "Astatine has no stable isotope, so this crystal is radioactive.", "Without spin–orbit coupling, the gap in r²SCAN of a halide of Tl or Pb is typically about 10% too narrow.", "With spin–orbit coupling a gap in r²SCAN is usually too narrow, so it needn't be nearer the real one than the gap without."], "values": {"formation_energy_eV_per_atom": -2.804, "energy_above_hull_meV_per_atom": 0, "band_gap_eV": 2.79, "gap_is_direct": false, "least_direct_gap_eV": 3.2, "density_g_per_cm3": 7.6, "volume_Å3_per_atom": 20.81, "magnetic_order": "none", "formation_energy_with_spin_orbit_eV_per_atom": -2.709, "band_gap_with_spin_orbit_eV": 2.11, "least_direct_gap_with_spin_orbit_eV": 2.12, "dimensions_of_bonding": 3, "is_polar": false, "nearest_neighbours_Å": {"Pb–F": 2.28, "Ba–F": 2.79, "Pb–At": 3.67}, "neighbours": {"Ba": "12 F (8 at 2.79 and 4 at 3.06 Å) [distorted BaF₁₂ cuboctahedron]", "Pb1": "5 F (1 at 2.28 and 4 at 2.42 Å) and 4 At at 3.90 Å", "Pb2": "4 F at 2.39 Å and 4 At at 3.67 Å [PbF₄At₄ square antiprism; 1 more F at 3.34 Å]", "At": "8 Pb (4 at 3.67 and 4 at 3.90 Å)", "F1": "1 Pb at 2.28 Å and 4 Ba at 3.06 Å", "F2": "2 Pb at 2.39 and 2.42 Å (128° apart) and 2 Ba at 2.79 Å"}, "lowest_mixture_of_other_formulas": [{"formula": "Pb4AtF7", "space_group": "Cmcm", "share_of_atoms": 0.571, "formation_energy_eV_per_atom": -2.313, "structure_is_by_analogy": true}, {"formula": "BaF2", "space_group": "Fm-3m", "share_of_atoms": 0.333, "formation_energy_eV_per_atom": -4.183, "structure_is_from": "the Materials Project"}, {"formula": "PbAt2", "space_group": "R-3m", "share_of_atoms": 0.095, "formation_energy_eV_per_atom": -0.602, "structure_is_by_analogy": true}], "energy_above_that_mixture_meV_per_atom": -31}, "structure": {"origin_choice": 2, "cell": {"a": 6.084, "c": 10.12}, "sites": [["Ba", "2a", 0.75, 0.25, 0], ["Pb", "2c", 0.25, 0.25, 0.2582], ["Pb", "2c", 0.25, 0.25, 0.7022], ["At", "2b", 0.75, 0.25, 0.5], ["F", "2c", 0.25, 0.25, 0.0327], ["F", "8j", 0.0135, 0.0135, 0.8254]], "relaxed_in": "r²SCAN", "before_relaxation": {"source": "a guess, made by putting other elements into another crystal's structure, with its cell estimated from like compounds, by learned potentials and a fit to DFT's volumes", "space_group": "P4/nmm", "origin_choice": 2, "cell": {"a": 6.12, "c": 10.166}, "sites": [["Ba", "2a", 0.75, 0.25, 0], ["Pb", "2c", 0.25, 0.25, 0.256], ["Pb", "2c", 0.25, 0.25, 0.7094], ["At", "2b", 0.75, 0.25, 0.5], ["F", "2c", 0.25, 0.25, 0.0289], ["F", "8j", 0.0116, 0.0116, 0.8271]]}}, "notes_on_the_results": {"notes": ["Through its 12 F, Ba shares faces with 4 Ba and 4 Pb, edges with 4 Pb, and corners with 4 Ba. Through its 5 F, Pb1 shares faces with 4 Ba, and corners with 4 Pb (Pb–F–Pb 128°). Through its 4 F, Pb2 shares edges with 4 Ba, and corners with 4 Pb (Pb–F–Pb 128°). That count leaves out At.", "The formation energy is relative to bcc Ba, fcc Pb, solid At₂ (a calculated form, as the solid has never been made) and F₂ molecules.", "The relaxed crystal is itself among the listed phases, one built by analogy with a form of BaPb₂IF₅.", "No moments survive from a start with parallel spins.", "The band gap is indirect, from M to Γ. The least direct gap lies at Γ."]}, "run_times": {"relaxation_and_ground_state": ["The learned potential PET-MAD, first guess at the structure, which DFT may not use (18 atoms): 13 s on 4 vCPUs (AMD EPYC).", "r²SCAN single point, 2 runs (18 atoms): 19 s (16 k-points) and 21 s (36 k-points, spin-polarised) on 4 vCPUs.", "r²SCAN relaxation (18 atoms, 36 k-points, 14 steps): 3.1 min on 4 vCPUs (Intel Xeon).", "r²SCAN relaxation (18 atoms, 100 k-points, 2 steps): 15 s on 16 vCPUs (Intel Xeon).", "r²SCAN single point with band energies (18 atoms, 36 k-points, bands at 43 k-points): 16 s on 16 vCPUs (Intel Xeon).", "r²SCAN single point with band energies, 5 runs (18 atoms, 36 k-points): from 21 s (bands at 12 k-points) to 36 s (bands at 13 k-points) on 4 vCPUs (Intel Xeon), summing to 2.4 min.", "r²SCAN+SOC single point with band energies, 2 runs (18 atoms, 16 k-points): 67 s (bands at 11 k-points) and 6.8 min (with a search for the band edges over many further k-points) on 16 vCPUs (Intel Xeon).", "Together these used 2.7 vCPU-hours."]}}